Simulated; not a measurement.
{"formula": "La3Ni4Al2", "space_group": "C2/m", "property": "optical response and colour of a metal", "method": {"name": "r²SCAN", "program": "dft", "known_error": "In our tests on 21 metals, its reflectance near 633 nm missed the measured one by 4 percentage points in the median, but by 19 to 28 in copper, TiN and AuAl₂, and in an earlier test by 38 in VN."}, "notes": ["The spectrum is that of independent particles, without local fields or spin–orbit coupling. The free electrons' damping isn't calculated, but taken as 0.1 eV. The transitions between bands are smeared by 0.1 eV, and their lifetimes, which would smooth peaks and dips, are left out.", "A reflectance is a flat surface's at normal incidence, and the colour is that of its mirror reflection in daylight. They and ε are means over polarisations. The film is free-standing and has that mean ε, and the sunlight is AM1.5G. The sphere is far smaller than the wavelength, and a value for a range is a mean over photon energy.", "r²SCAN misplaces the f levels of La, so the transitions from or to them are unreliable.", "The lowest plasmon is taken as the first energy at which ε₁ rises through zero with an ε₂ under 2, or under 5 if that zero is sharp. The strongest peak of energy loss can lie far higher. Over 8 eV ε₁ often grazes zero, so the plasmon can be many eV wide, and another zero could have counted. Its energy hasn't been tested against measurement."], "structure": {"cell": {"a": 10.344, "b": 4.234, "c": 8.251, "beta": 98.16}, "sites": [["La", "2a", 0, 0, 0], ["La", "4i", 0.3766, 0, 0.6184], ["Ni", "4i", 0.0878, 0, 0.643], ["Ni", "4i", 0.2574, 0, 0.911], ["Al", "4i", 0.3222, 0, 0.2075]], "relaxed_in": "r²SCAN", "starting_structure": "a calculated one from the Alexandria database"}, "values": {"unscreened_plasma_energy_of_free_electrons_eV": 2.92, "least_unscreened_plasma_energy_over_polarisations_eV": 2.48, "polarisation_of_plasmon_and_onset": "in the direction in which the crystal conducts best", "lowest_plasmon_eV": 12.39, "interband_onset_eV": null, "reflectance_percent": {"450 nm": 54, "550 nm": 55, "633 nm": 57, "650 nm": 58}, "permittivity_at_633_nm": {"ε1": -3.1, "ε2": 20}, "interband_ε2": {"0.5 eV": 81, "0.75 eV": 53, "1 eV": 35, "1.25 eV": 29, "1.5 eV": 25, "2 eV": 19, "3 eV": 13, "5 eV": 5.4}, "plasmonic_quality_−ε1/ε2_at_633_nm": 0.16, "colour_CIELAB": {"L*": 79, "a*": 1, "b*": 1, "C*": 2}, "sunlight_absorbed_by_an_opaque_piece_percent": 40, "daylight_through_a_10_nm_film_percent": 25, "width_of_hyperbolic_range_eV": 0.0, "absorption_of_a_small_sphere_in_water_um2_per_um3": {"400 to 700 nm": 16, "700 to 1350 nm": 5.1}, "mean_interband_ε2_from_800_to_2500_nm": 41}, "ground_state": {"method": "r²SCAN", "program": "dft", "energy_above_hull_meV_per_atom": 6, "magnetic_order": "none"}, "notes_on_the_results": {"notes": ["The free electrons' plasma energy is 2.92 eV (3.5 along b, 2.7 at 37° from c and 2.5 at 28° from a). The plasmon is given for light polarised in the direction in which the crystal conducts best. With the transitions between bands, the lowest plasmon lies at 12.39 eV, where that polarisation's ε₁ rises through zero and ε₂, with the free electrons' part, is 0.74.", "For light polarised in the direction in which the crystal conducts best, the ε₂ of the transitions between bands is already over 1 at 0.3 eV, the lowest energy that is looked at, so no onset is given. A clear window, in which it stays under 1 just above the plasmon, is looked for only where the plasmon lies under 5 eV.", "At 633 nm, by axis, ε is −5.8 + 19i at 35° from c, −4.4 + 18i along b and 0.98 + 22i at 27° from a. Depending on the polarisation, the reflectance runs from 55 to 59%, a contrast of 5 points by the unrounded values.", "The absorption of a small sphere of it in water has no strong, clear peak between 0.5 and 5 eV, but rises to 90 μm² per μm³ by 5 eV. The sphere's plasmon needs ε₁ near −3.5 and a small ε₂.", "From 0.67 eV to 2.16 eV, ε₁ is negative for one polarisation and positive for another, and that is the widest of several such stretches. But to count as hyperbolic it has to be larger in size than ε₂ in both, and no such range is 0.05 eV wide. Within that stretch it comes nearest at 1.56 eV, where ε is −7.0 + 21i along b and 5.5 + 24i at 11° from a."]}, "run_times": {"this_property": ["r²SCAN single point with independent-particle optics (9 atoms, 360 k-points, 180-point k-mesh for the optics, 165 bands, k·p interpolation between the k-points): 3.0 min on 4 vCPUs (AMD EPYC)."]}}